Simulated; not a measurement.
{"formula": "GdCd4O(BO3)3", "space_group": "Cm", "property": "the gap and the moments in HISS, a hybrid with two range separations", "method": {"name": "a middle-range hybrid, starting from the crystal as relaxed in r²SCAN", "program": "dft", "run_in": "HISS", "in_general": "HISS has exact exchange only at middle range (Lucero et al., 2012). Spin–orbit coupling and zero-point motion are left out. Allowing for those, in our tests it usually beat HSE06 in main-group semiconductors above 1.5 eV (tetrahedral ones mostly within 0.3), copper and silver halides, and wide-gap ionic crystals, though there it stays too narrow. Narrower gaps were too wide, and transition-metal oxides' by up to 3 eV. The DFT code gives the levels and the moments, and our own scripts find the band edges among them.", "caveats": ["The authors of HISS fitted its three parameters partly to the band gaps of a small set of solids, and this crystal may have been among them."]}, "notes": ["The DFT code calculated the crystal as relaxed in r²SCAN, with no atom moved and in its magnetic order, in HISS, which has exact exchange only at middle range, on PBE: at most 36%, where two electrons are 0.8 Å apart, and none where they meet or are far apart."], "values": {"band_gap_by_HISS_in_eV": 4.65, "excess_of_the_least_direct_gap_over_the_band_gap_by_HISS_in_eV": 0.05}, "structure": {"cell": {"a": 7.934, "b": 15.711, "c": 3.528, "beta": 100.12}, "sites": [["Gd", "2a", 0.0018, 0, -0.0058], ["Cd", "4b", 0.1435, 0.3874, 0.336], ["Cd", "4b", 0.2677, 0.1842, 0.6394], ["B", "2a", 0.3752, 0, 0.7082], ["B", "4b", 0.4579, 0.3036, 0.091], ["O", "2a", 0.2011, 0, 0.5849], ["O", "2a", 0.8224, 0, 0.4209], ["O", "4b", 0.0968, 0.1435, 0.0736], ["O", "4b", 0.298, 0.3255, 0.8963], ["O", "4b", 0.4614, 0.0764, 0.7691], ["O", "4b", 0.4797, 0.232, 0.3158]], "relaxed_in": "r²SCAN", "starting_structure": "a measured one from the Crystallography Open Database"}, "notes_on_the_results": {"notes": ["Band gap (HISS): 4.65 eV, indirect. The least direct gap is 4.70 eV. That is in the zone of the magnetic cell, which is twice as large as the crystal's primitive cell and folds its bands. r²SCAN's own gap is 2.63 eV, and its least direct gap is 2.72 eV.", "Moments in HISS: Gd 6.85 (6.84 before) μB, with a net moment of 0.00 μB per formula unit."]}, "run_times": {"this_calculation": ["HISS single point with band energies (36 atoms, 3×3×3 k-mesh, bands at 5 k-points, spin-polarised): 14 min on 32 vCPUs (Intel Xeon)."]}}